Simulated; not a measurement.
{"formula": "CsAsF6", "space_group": "R-3", "property": "spin–orbit splittings at the band edges", "method": {"name": "r²SCAN with spin–orbit coupling", "program": "dft", "known_error": "In our tests on 11 semiconductors with no atom heavier than tellurium, r²SCAN's split-off energies were typically 5% under the measured ones (in Carrier and Wei, arXiv:cond-mat/0403409), while its gaps are usually too narrow, and its spin splittings have had only one test against measurement (Sakano et al., arXiv:1205.3005)."}, "notes": ["The bands, and so the gap, were made self-consistent with spin–orbit coupling, with no atom moved.", "The crystal has an inversion, which with time reversal keeps every level twofold, so no band's spins are split.", "Coordinates of k are in the reciprocal axes of the conventional cell.", "The remaining notes are on the crystal's structure and ground state.", "The gap of a halide in r²SCAN is typically 25 to 35% too narrow, by our tests."], "values": {"r²SCAN_gap_without_the_coupling_eV": 6.78, "r²SCAN_gap_with_the_coupling_eV": 6.78, "valence_top_at": "zone-boundary point k = (0.5, 0, 0.5)", "conduction_bottom_at": "Γ", "valence_spin_splitting_meV": 0, "valence_spin_splitting_coefficient_α_eV_Å": 0, "conduction_spin_splitting_meV": 0, "conduction_spin_splitting_coefficient_α_eV_Å": 0}, "structure": {"cell": {"a": 7.707, "c": 7.913}, "sites": [["Cs", "3a", 0, 0, 0], ["As", "3b", 0, 0, 0.5], ["F", "18f", 0.0512, 0.204, 0.6279]], "relaxed_in": "r²SCAN", "starting_structure": "a calculated one from the Materials Project"}, "ground_state": {"method": "r²SCAN", "program": "dft", "energy_above_hull_meV_per_atom": 0, "magnetic_order": "none"}, "notes_on_the_results": {"notes": ["Without the coupling, the valence edge at the zone-boundary point k = (0.5, 0, 0.5) has three levels within 104 meV. With it, the second pair of levels there lies 64 meV lower than the first, and the third 111 meV lower. The closest fit to one threefold level has a split-off energy of 33 meV. That doesn't count as a value, since unrelated levels can fit so small an energy by chance.", "Without the coupling, the conduction edge isn't a threefold level that lies clear of the other bands, so it gets no split-off energy."]}, "run_times": {"this_property": ["r²SCAN+SOC single point with band energies (8 atoms, 81 k-points, with a search for the band edges over many further k-points): 6 s on 16 vCPUs (AMD EPYC)."]}}